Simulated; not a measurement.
{"formula": "Ta4InC2As", "space_group": "P-6m2", "property": "electric field gradients and quadrupole couplings", "method": {"name": "r²SCAN", "program": "dft", "known_error": "In our tests on 74 crystals, 83 quadrupole couplings of various elements lay typically 10% from the measured ones, and within 25% four times in five, though small ones can be far off."}, "notes": ["The gradients are for atoms at rest. Vzz is the tensor's principal value of largest size. A coupling is the size of eQVzz/h, for the isotope's tabulated quadrupole moment Q (Stone, IAEA, INDC(NDS)-0833, 2021). A site's number counts its element's sites in the structure's order.", "Spin–orbit coupling is left out, which can move the gradients at and beside Ta and In. In our tests it moved some heavy elements' by next to nothing, and Bi's in Bi₂Se₃ by over half."], "caution": "Some of these results are doubtful; see the notes after them.", "structure": {"cell": {"a": 3.249, "c": 13.042}, "sites": [["Ta", "2g", 0, 0, 0.3579], ["Ta", "2h", "1/3", "2/3", 0.1813], ["In", "1a", 0, 0, 0], ["C", "2i", "2/3", "1/3", 0.2672], ["As", "1d", "1/3", "2/3", 0.5]], "relaxed_in": "r²SCAN", "starting_structure": "a calculated one from the Open Quantum Materials Database"}, "values": {"sites": {"Ta1": {"Vzz_1e21_V_per_m2": null}, "Ta2": {"Vzz_1e21_V_per_m2": 7.13, "asymmetry": 0.0, "isotope": "181Ta", "quadrupole_coupling_size_MHz": 547, "highest_NQR_line_MHz": 117}, "In": {"Vzz_1e21_V_per_m2": -20.9, "asymmetry": 0.0, "isotope": "115In", "quadrupole_coupling_size_MHz": 389, "highest_NQR_line_MHz": 64.9}, "C": {"Vzz_1e21_V_per_m2": 0.16, "asymmetry": 0.0}, "As": {"Vzz_1e21_V_per_m2": -0.66, "asymmetry": 0.0, "Vzz_axis": "along c", "isotope": "75As", "quadrupole_coupling_size_MHz": 4.99, "highest_NQR_line_MHz": 2.5}}}, "ground_state": {"method": "r²SCAN", "program": "dft", "energy_above_hull_meV_per_atom": 69, "magnetic_order": "none"}, "notes_on_the_results": {"notes": ["In 10²¹ V/m², Vzz comes out as +0.15 (asymmetry 0.00) at Ta1. That isn't given as a value, since it changes much with the k-points.", "At As, a coarser mesh of k-points changes the gradient by 7%.", "By Löwdin's projections, As's p orbital along the axis of Vzz holds 1.28 electrons, and the two across it 1.23 each on average. These counts move charge from anions to cations, so they compare only between sites with like neighbours, and to about 0.03 electron. In our tests an imbalance of under 0.2 electron followed the gradient poorly.", "At Ta2, In and C, a coarser mesh of k-points may change the gradient by up to a quarter, or by 0.04 × 10²¹ V/m² where it is small."]}, "run_times": {"this_property": ["r²SCAN single point with electric field gradients (8 atoms, 4,375 k-points): 18 s on 16 vCPUs (AMD EPYC).", "r²SCAN single point with electric field gradients (8 atoms, 2,000 k-points): 36 s on 4 vCPUs (Intel Xeon).", "r²SCAN single point (8 atoms, 900 k-points): 30 s on 4 vCPUs (Intel Xeon).", "Together these used 9.2 vCPU-minutes."]}}